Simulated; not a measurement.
{"formula": "C14H12O2", "space_group": "P-1", "property": "Bader charges", "method": {"name": "r²SCAN+rVV10, with Bader's analysis of the density", "program": "our DFT code", "known_error": "In our tests on over 100 crystals, our DFT code's and VASP's mean charges of an element differed by 0.01 e in the median, and by about 0.3 e at most, in perchlorates, where our DFT code's match a calculation with all the electrons."}, "notes": ["Sites are numbered by element in the order of the structure's list, and are given only where an element's atoms differ by 0.05 e or more.", "A Bader charge is not an oxidation state: in a salt it's usually smaller, and in an alloy it also counts how the atoms share the space.", "Our own script averages the atoms' charges, and gives any maximum of the density on a bond between two like atoms of a non-metal or metalloid to those atoms.", "The remaining notes are on the crystal's structure and ground state.", "In a crystal of molecules, the gap in r²SCAN+rVV10 was typically 35 to 45% narrower than by G₀W₀ in our tests."], "structure": {"cell": {"a": 8.138, "b": 8.837, "c": 8.893, "alpha": 77.83, "beta": 67.56, "gamma": 64.32}, "sites": [["C", "2i", 0.0122, 0.2898, 0.0841], ["C", "2i", 0.0404, 0.7772, 0.6302], ["C", "2i", 0.0462, 0.2972, 0.2242], ["C", "2i", 0.1027, 0.7912, 0.9122], ["C", "2i", 0.1561, 0.858, 0.6242], ["C", "2i", 0.169, 0.3859, 0.2202], ["C", "2i", 0.1848, 0.8649, 0.766], ["C", "2i", 0.2605, 0.1046, 0.7177], ["C", "2i", 0.3456, 0.8626, 0.1819], ["C", "2i", 0.3707, 0.334, 0.6765], ["C", "2i", 0.3741, 0.6955, 0.2315], ["C", "2i", 0.3965, 0.1671, 0.7291], ["C", "2i", 0.4605, 0.9314, 0.2007], ["C", "2i", 0.4843, 0.4027, 0.6973], ["H", "2i", 0.0155, 0.7737, 0.5198], ["H", "2i", 0.0771, 0.3477, -0.0299], ["H", "2i", 0.0793, 0.5163, 0.2541], ["H", "2i", 0.1273, 0.7979, 1.0216], ["H", "2i", 0.2217, 0.9158, 0.5108], ["H", "2i", 0.2475, 0.3252, 0.307], ["H", "2i", 0.2338, 0.9402, 0.1286], ["H", "2i", 0.2731, 0.3887, 0.0986], ["H", "2i", 0.2599, 0.4089, 0.6216], ["H", "2i", 0.284, 0.6423, 0.2168], ["H", "2i", 0.4412, 0.0602, 0.1595], ["H", "2i", 0.462, 0.5327, 0.6579], ["O", "2i", 0.1203, 0.1908, 0.6762], ["O", "2i", 0.3063, 0.9389, 0.765]], "relaxed_in": "r²SCAN+rVV10", "starting_structure": "a measured one from the Crystallography Open Database"}, "values": {"mean_charges_e": {"C": 0.12, "H": 0.06, "O": -1.21}, "charges_of_unlike_sites_e": {"C1": -0.04, "C2": -0.04, "C3": -0.01, "C4": -0.02, "C5": 0.0, "C6": -0.03, "C7": 0.4, "C8": 1.59, "C9": -0.03, "C10": -0.04, "C11": -0.04, "C12": -0.03, "C13": -0.03, "C14": -0.02, "H1": 0.09, "H2": 0.05, "H3": 0.05, "H4": 0.07, "H5": 0.08, "H6": 0.02, "H7": 0.07, "H8": 0.02, "H9": 0.08, "H10": 0.06, "H11": 0.09, "H12": 0.07, "O1": -1.23, "O2": -1.18}, "mean_basin_volumes_Å3": {"C": 10.4, "H": 6.4, "O": 16.2}}, "ground_state": {"method": "r²SCAN+rVV10", "program": "our DFT code", "energy_above_hull_meV_per_atom": 175, "magnetic_order": "none"}, "notes_on_the_results": {"notes": ["The basins leave out 4% of the cell, where the density is under 0.001 electrons per bohr³.", "The remaining notes are on the crystal's structure and ground state.", "Its volume ends 9% smaller than in the measured structure from which it began. The calculation leaves out thermal and zero-point expansion."]}, "run_times": {"this_property": ["Our DFT code, r²SCAN+rVV10 single point with Bader charges (56 atoms, 80 k-points): 32 s on 16 vCPUs (AMD EPYC)."]}}